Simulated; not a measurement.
{"formula": "Ba5Pd2", "space_group": "C2/c", "property": "electric field gradients and quadrupole couplings", "method": {"name": "r²SCAN", "program": "our DFT code", "known_error": "In our tests on 74 crystals, 83 quadrupole couplings of various elements lay typically 10% from the measured ones, and within 25% four times in five, though small ones can be far off."}, "notes": ["The gradients are for atoms at rest. Vzz is the tensor's principal value of largest size. A coupling is the size of eQVzz/h, for the isotope's tabulated quadrupole moment Q (Stone, IAEA, INDC(NDS)-0833, 2021). A site's number counts its element's sites in the structure's order.", "The gradient at Pd is what is left of large parts that cancel. In our repeats of gradients over 0.3 × 10²¹ V/m² that passed our other checks, our DFT code's and VASP's sizes differed by over a quarter at 3 of 36 sites of Pd and 12 of 55 of Pt."], "caution": "Some of these results are doubtful; see the notes after them.", "values": {"sites": {"Ba1": {"Vzz_1e21_V_per_m2": -6.2, "asymmetry": 0.16, "Vzz_axis": "along c", "isotope": "137Ba", "quadrupole_coupling_size_MHz": 35.4, "highest_NQR_line_MHz": 17.8}, "Ba2": {"Vzz_1e21_V_per_m2": -7.29, "asymmetry": 0.35, "Vzz_axis": "at 16° to its shortest bond (to Pd)", "isotope": "137Ba", "quadrupole_coupling_size_MHz": 41.6, "highest_NQR_line_MHz": 21.2}, "Ba3": {"Vzz_1e21_V_per_m2": 3.58, "asymmetry": 0.71, "Vzz_axis": "at 75° to its shortest bond (to Pd)", "isotope": "137Ba", "quadrupole_coupling_size_MHz": 20.4, "highest_NQR_line_MHz": 11.0}, "Pd": {"Vzz_1e21_V_per_m2": -5.65, "asymmetry": 0.72, "isotope": "105Pd", "quadrupole_coupling_size_MHz": 90.2, "highest_NQR_line_MHz": 25.0}}}, "structure": {"cell": {"a": 19.011, "b": 7.575, "c": 8.4, "beta": 96.16}, "sites": [["Ba", "4e", 0, 0.0621, 0.25], ["Ba", "8f", 0.0936, 0.4131, 0.9081], ["Ba", "8f", 0.21, 0.07, 0.324], ["Pd", "8f", 0.1118, 0.2087, 0.5834]], "relaxed_in": "r²SCAN", "starting_structure": "a calculated one, made by putting other elements into a structure from the Materials Project or the Crystallography Open Database and relaxing it with the learned potential PET-OMat"}, "ground_state": {"method": "r²SCAN", "program": "our DFT code", "energy_above_hull_meV_per_atom": 30, "magnetic_order": "none"}, "notes_on_the_results": {"notes": ["At Pd, a coarser mesh of k-points may change the gradient by up to a quarter, or by 0.04 × 10²¹ V/m² where it is small."]}, "run_times": {"this_property": ["Our DFT code, r²SCAN single point with electric field gradients, 2 runs (14 atoms): 20 s (162 k-points) and 41 s (360 k-points) on 16 vCPUs (AMD EPYC)."]}}